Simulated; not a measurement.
{"formula": "Fr3PuF7", "space_group": "Cm", "property": "band gap", "method": {"name": "HSE06, without phonons or spin–orbit coupling", "program": "dft", "known_error": "We have no test on such magnets, and in our tests on four magnetic dioxides of actinides HSE06 missed the measured gap by 0.3 eV on average."}, "notes": ["The least direct gap is taken within one spin.", "Spin–orbit coupling, which is left out, splits a partly filled f shell, and may change this gap markedly.", "Coordinates of k are in the reciprocal axes of the conventional cell.", "The remaining notes are on the crystal's structure and ground state.", "Nearly all the compounds of Fr from which the hull is built are copies of like elements' compounds, so a missing competing phase is likelier than usual.", "A partly filled 5f shell has several states in r²SCAN, and a calculation can end in one that is up to 0.1 eV per atom above the lowest, with another gap and another ranking of the magnetic orders.", "r²SCAN puts the filled 5f levels of plutonium too high and the empty ones too low, so the real gap may be much wider than r²SCAN's, as it was by 1.5 to 2 eV in our tests of three dioxides.", "r²SCAN can choose the wrong magnetic order, or give one to a crystal that really has none."], "caution": "The crystal's structure or ground state is in some doubt; see the notes after the results.", "structure": {"cell": {"a": 10.289, "b": 9.254, "c": 7.644, "beta": 131.64}, "sites": [["Fr", "2a", 0, 0, 0], ["Fr", "4b", 0.016, 0.2674, 0.5593], ["Pu", "2a", 0.5508, 0, 0.1013], ["F", "2a", 0.3643, 0, 0.1581], ["F", "2a", 0.6996, 0, 0.9851], ["F", "2a", 0.8305, 0, 0.4536], ["F", "4b", 0.1175, 0.283, 0.268], ["F", "4b", 0.386, 0.1564, 0.815]], "relaxed_in": "r²SCAN", "starting_structure": "a guess, made by putting other elements into another crystal's structure, with its cell estimated from like compounds, by learned potentials and a fit to DFT's volumes"}, "values": {"band_gap_eV": 3.93, "gap_type": "indirect, but nearly direct", "valence_top_at": "Γ", "conduction_bottom_at": "zone-boundary point k = (0.5, 0.5, 0)", "least_direct_gap_eV": 3.95, "least_direct_gap_at": "Γ", "band_gap_with_spin_orbit_eV": null}, "ground_state": {"method": "r²SCAN", "program": "dft", "energy_above_hull_meV_per_atom": 0, "band_gap_eV": 1.75, "band_gap_with_spin_orbit_eV": 1.51, "magnetic_order": "ferromagnetic", "kind_of_order_is_decided_in_this_method": false}, "notes_on_the_results": {"notes": ["Both edges belong to the majority spin.", "HSE06 with spin–orbit coupling isn't set up here for magnets. The change that the coupling makes in r²SCAN would leave a gap of 3.69 eV, but what it does to this partly filled shell there needn't hold in HSE06.", "The remaining notes are on the crystal's structure and ground state.", "The ground state's moments on plutonium are the spins alone, without the orbital moments that spin–orbit coupling brings. The real moments on plutonium, and their order, may be quite different, or they may vanish.", "The magnetic order is undecided, since the lowest states are too close to rank with confidence.", "A run with spin–orbit coupling can settle in several states, so it was started both afresh and from the saved density of a run without the coupling. The start from the density gives the values with the coupling, since it ended 24 meV per Pu atom below the fresh start, which had a gap of 1.69 eV. These starts can't rule out a still lower state. Each run that read the density was on the DFT code, and its time includes a repeat of the run that saved it."]}, "run_times": {"this_property": ["HSE06 single point with band energies, 2 runs (11 atoms, 3×3×3 k-mesh, bands at 6 k-points, spin-polarised): 5.3 to 7.2 min each on 32 vCPUs (Intel Xeon).", "PBEsol+U single point, 2 runs (11 atoms, 12 k-points, spin-polarised): 14 to 60 s each on 4 vCPUs (Intel Xeon).", "PBEsol+U search for the lowest filling of the orbitals (11 atoms, 12 k-points, spin-polarised, light settings): 63 s on 4 vCPUs (Intel Xeon).", "Together these used 6.8 vCPU-hours."]}}